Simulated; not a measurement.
{"material": "amorphous SiO₂/largely crystalline HfO₂ with an oxide layer of 75% La and 25% B", "family": "dipole layers between amorphous silica and largely crystalline hafnia", "design": {"dopant": "B", "codopant": "La", "share": 75}, "added_cations_1e14_per_cm2": {"B": 1.81, "La": 5.44}, "method": "Learned potentials made this structure. NEP89 quenched the two films, and PET-MAD relaxed them, and then, with every mass set to 25 u, melted the middle of the stack at 5000 K, held it at 3200 K for 4.5 ps, cooled it to 1400 K in 9 ps and then to 100 K, and relaxed it. r²SCAN at 500 eV (PAW, Γ point, dipole correction) then relaxed it for up to 12 steps, towards 0.12 eV/Å. Atoms tagged 0 stayed where the potentials put them, and those tagged 2 moved as one body. The undoped stacks' and crystalline oxides' values were calculated beforehand in the DFT code, with the same PAW files. A threshold shift is the vacuum step of a blank, which is the same stack with a layer of HfO₂, less this stack's.", "check_against_measurements": "This method missed its check: for six elements, differences between mean shifts were 0.32 V off, where 0.25 was allowed and predicting no change gives 0.44. That supports a large change's direction, and not its size. The other quantities are unchecked.", "limits": "There is no silicon channel, gate metal or fixed charge, and the layer was put at the interface by hand. The potentials have no explicit long-range electrostatics. PET-MAD's energies favour large dipoles more than r²SCAN's do, so it probably exaggerates differences between layers. The slab's free faces can set its gap. The melt's height is fixed by an assumed volume for each oxide, which the added thickness mostly repeats.", "note": "This is one small glass. Its step scatters from glass to glass by 0.6 to 1.2 V, depending on the layer, so only the mean of many is a prediction. A state's shares are as the DFT code divides it among the atoms, and another division would give other shares.", "zero_of_the_shifts": "The blank only adds HfO₂ to HfO₂, which should shift nothing, yet its vacuum step lies 0.26 ± 0.05 V from that of the stack with no layer, for an unknown cause. So the zero of these shifts is unsure by about that much, and those from the blank were mostly more negative than the measured ones.", "threshold_shift_of_all_cells_V": {"mean": -0.609, "standard_error": 0.068, "cells": 127, "mean_from_the_stack_with_no_layer": -0.345}, "r2SCAN": {"vacuum_step_hafnia_less_silica_eV": -0.85, "slab_gap_eV": 4.244, "highest_filled_state_shares": {"Si": 0.01, "O": 0.93, "Hf": 0.01, "B": 0.02, "La": 0.03}, "lowest_empty_state_shares": {"Si": 0.0, "O": 0.4, "Hf": 0.59, "B": 0.0, "La": 0.0}, "threshold_shift_V": -1.067, "largest_force_left_eV_per_angstrom": 0.091, "dopants": {"B": {"effective_coordination_number": 2.93, "oxygen_bond_angstrom": 1.377, "share_of_its_oxygens_on_Si": 0.33, "share_of_its_oxygens_on_Hf": 0.17}, "La": {"effective_coordination_number": 5.11, "oxygen_bond_angstrom": 2.417, "share_of_its_oxygens_on_Si": 0.62, "share_of_its_oxygens_on_Hf": 0.33}}, "Si_O_Si_bridges": 41, "oxygens_on_one_Si": 14, "O_O_bonds": 0}, "structure_from_the_learned_potentials": {"cell_angstrom": [10.5, 10.5, 29.0], "elements": "Si Si O O Si O Si O O O O O Si O O O Si O O O O Si O O Si O O O O O Si O O O O O O Si O O Si O O O Si O O O O O O Si O Si O O O Si O Si Si O Si Si Si Si Si O Si O Si O O O O Hf O Hf O O Hf O O Hf Hf Hf O Hf Hf O Hf O O O O O O O O Hf Hf O O O Hf Hf O Hf O O O O O Hf O O Hf Hf O O O Hf O O O O O Hf O O O Hf Hf O O O O Hf Hf Hf O O O O B La O La O La O O O O La O O O O La La O B O", "tags": "11101100101010010100111100111001100011101110011100100000011110100000011022212222111112112111122221212221221222112112221111211121112221221121212111111111111111111111", "positions_angstrom": [[8.688, 7.116, 13.901], [10.161, 0.906, 11.453], [9.352, 7.764, 9.831], [8.092, 8.083, 7.59], [0.118, 2.645, 8.958], [7.302, 8.756, 11.331], [3.524, 4.917, 7.616], [3.116, 3.634, 6.671], [10.361, 1.333, 9.87], [4.098, 6.416, 5.124], [2.601, 2.781, 10.745], [0.769, 2.7, 5.695], [8.894, 8.437, 11.233], [2.774, 8.664, 6.094], [2.64, 6.227, 7.257], [7.586, 2.621, 9.45], [5.498, 5.743, 5.756], [5.052, 3.993, 10.969], [1.29, 6.825, 5.168], [4.812, 10.078, 5.688], [4.408, 9.208, 18.223], [3.435, 4.172, 10.689], [9.715, 9.821, 11.484], [3.354, 0.271, 10.671], [6.309, 0.128, 5.882], [5.06, 5.32, 7.262], [6.273, 4.609, 13.1], [3.608, 4.428, 14.297], [3.294, 4.677, 9.174], [6.863, 2.955, 7.325], [2.055, 2.389, 6.651], [5.369, 1.272, 9.381], [9.052, 5.635, 14.371], [10.346, 6.828, 7.509], [1.585, 2.335, 8.209], [8.13, 5.674, 8.603], [1.35, 7.445, 15.998], [5.761, 8.224, 11.251], [7.636, 4.693, 10.93], [6.619, 6.899, 5.7], [6.378, 2.25, 15.86], [1.899, 6.386, 13.994], [5.779, 6.589, 11.126], [3.594, 10.123, 8.123], [2.75, 7.057, 5.863], [4.989, 2.306, 15.042], [9.952, 3.902, 9.845], [5.182, 9.046, 9.94], [6.418, 1.572, 5.123], [9.166, 7.465, 5.268], [9.78, 2.154, 18.121], [3.431, 10.082, 6.516], [10.021, 4.987, 5.758], [7.791, 7.989, 5.983], [2.642, 0.963, 6.153], [6.151, 4.342, 5.149], [6.517, 0.387, 7.467], [2.403, 4.946, 13.356], [9.291, 7.376, 12.383], [4.402, 10.405, 9.501], [2.673, 1.404, 11.62], [9.66, 3.036, 7.678], [8.329, 4.196, 9.549], [9.029, 7.041, 8.429], [10.364, 6.546, 5.898], [6.956, 3.012, 5.692], [6.589, 1.735, 8.352], [8.534, 3.008, 5.296], [9.867, 3.431, 6.103], [5.679, 10.243, 13.834], [6.188, 5.072, 11.566], [7.341, 9.453, 5.43], [6.074, 7.403, 23.871], [8.466, 9.152, 21.864], [3.266, 0.402, 23.819], [5.714, 3.732, 18.643], [5.745, 2.153, 22.06], [9.883, 0.399, 22.349], [6.073, 0.403, 23.871], [3.217, 9.154, 21.862], [0.818, 7.362, 17.978], [7.535, 2.195, 14.727], [9.772, 9.073, 18.02], [2.943, 2.14, 19.684], [0.663, 3.912, 17.969], [7.218, 9.152, 23.449], [1.949, 7.357, 19.703], [8.616, 2.29, 19.736], [4.632, 7.403, 22.344], [6.308, 7.533, 16.631], [2.96, 9.183, 19.692], [1.947, 3.895, 19.73], [6.425, 3.649, 16.714], [5.745, 5.652, 22.059], [3.216, 2.154, 21.862], [0.824, 0.399, 23.875], [3.216, 5.656, 21.862], [7.454, 4.21, 19.408], [8.514, 3.904, 23.823], [8.77, 5.688, 19.744], [1.97, 5.65, 23.449], [6.074, 3.904, 23.873], [0.494, 9.151, 22.061], [6.741, 1.846, 19.284], [7.219, 5.652, 23.45], [1.969, 2.15, 23.449], [1.865, 2.12, 17.838], [7.218, 2.152, 23.45], [0.824, 3.901, 23.877], [3.265, 3.902, 23.818], [6.908, 9.482, 18.774], [4.411, 7.437, 20.19], [8.466, 2.154, 21.865], [5.702, 7.591, 18.503], [1.785, 9.206, 17.991], [3.266, 7.403, 23.82], [9.882, 7.4, 22.35], [4.633, 3.904, 22.345], [1.78, 0.447, 19.767], [1.98, 5.59, 17.912], [9.81, 3.908, 20.227], [3.137, 5.63, 19.634], [0.494, 5.65, 22.063], [6.414, 0.84, 16.689], [4.394, 2.175, 18.182], [9.819, 7.431, 20.233], [0.493, 2.151, 22.064], [5.532, 0.435, 18.503], [4.424, 3.865, 20.23], [4.865, 5.617, 18.335], [0.826, 7.4, 23.874], [1.971, 9.149, 23.448], [9.882, 3.9, 22.35], [0.866, 0.434, 15.896], [8.515, 7.403, 23.824], [8.515, 0.401, 23.822], [7.388, 7.14, 19.479], [8.635, 9.015, 19.666], [4.633, 0.404, 22.346], [0.628, 0.419, 17.907], [5.744, 9.153, 22.059], [9.38, 0.387, 20.146], [8.466, 5.654, 21.864], [9.914, 5.701, 18.09], [4.551, 9.502, 13.484], [9.614, 3.502, 14.16], [4.756, 8.554, 12.467], [2.604, 2.404, 15.187], [3.632, 6.778, 15.648], [5.902, 2.031, 12.903], [3.574, 1.726, 12.896], [7.075, 7.355, 14.019], [4.343, 0.411, 20.208], [9.258, 1.834, 12.364], [5.571, 5.702, 15.15], [1.32, 3.74, 13.398], [9.298, 8.41, 14.74], [0.662, 3.659, 16.036], [2.861, 5.202, 11.792], [7.188, 9.273, 15.446], [1.073, 9.249, 14.397], [3.326, 9.61, 14.052], [2.366, 6.794, 15.275], [1.207, 0.84, 12.097]]}, "structure_after_r2SCAN": {"cell_angstrom": [10.5, 10.5, 29.0], "elements": "Si Si O O Si O Si O O O O O Si O O O Si O O O O Si O O Si O O O O O Si O O O O O O Si O O Si O O O Si O O O O O O Si O Si O O O Si O Si Si O Si Si Si Si Si O Si O Si O O O O Hf O Hf O O Hf O O Hf Hf Hf O Hf Hf O Hf O O O O O O O O Hf Hf O O O Hf Hf O Hf O O O O O Hf O O Hf Hf O O O Hf O O O O O Hf O O O Hf Hf O O O O Hf Hf Hf O O O O B La O La O La O O O O La O O O O La La O B O", "tags": "11101100101010010100111100111001100011101110011100100000011110100000011022212222111112112111122221212221221222112112221111211121112221221121212111111111111111111111", "positions_angstrom": [[8.827, 7.182, 13.82], [10.262, 0.944, 11.476], [9.428, 7.811, 9.778], [8.092, 8.083, 7.59], [0.132, 2.654, 8.959], [7.412, 8.829, 11.241], [3.524, 4.917, 7.616], [3.116, 3.634, 6.671], [10.411, 1.352, 9.886], [4.098, 6.416, 5.124], [2.653, 2.833, 10.737], [0.769, 2.7, 5.695], [9.0, 8.477, 11.188], [2.774, 8.664, 6.094], [2.64, 6.227, 7.257], [7.619, 2.599, 9.436], [5.498, 5.743, 5.756], [5.124, 4.053, 10.891], [1.29, 6.825, 5.168], [4.812, 10.078, 5.688], [5.005, 9.399, 18.137], [3.496, 4.22, 10.681], [9.829, 9.849, 11.492], [3.392, 0.293, 10.675], [6.309, 0.128, 5.882], [5.06, 5.32, 7.262], [6.311, 4.747, 13.033], [3.776, 4.573, 14.311], [3.292, 4.708, 9.169], [6.863, 2.955, 7.325], [2.055, 2.389, 6.651], [5.354, 1.313, 9.359], [9.163, 5.728, 14.382], [10.346, 6.828, 7.509], [1.585, 2.335, 8.209], [8.13, 5.674, 8.603], [1.699, 7.669, 15.959], [5.874, 8.282, 11.167], [7.677, 4.677, 10.907], [6.619, 6.899, 5.7], [6.714, 2.395, 15.731], [2.119, 6.545, 13.966], [5.89, 6.658, 10.987], [3.594, 10.123, 8.123], [2.75, 7.057, 5.863], [5.292, 2.488, 14.988], [9.984, 3.922, 9.824], [5.263, 9.108, 9.88], [6.418, 1.572, 5.123], [9.166, 7.465, 5.268], [10.352, 2.338, 18.054], [3.431, 10.082, 6.516], [10.021, 4.987, 5.758], [7.791, 7.989, 5.983], [2.642, 0.963, 6.153], [6.151, 4.342, 5.149], [6.517, 0.387, 7.467], [2.584, 5.083, 13.356], [9.384, 7.358, 12.282], [4.414, 10.431, 9.487], [2.782, 1.469, 11.625], [9.66, 3.036, 7.678], [8.359, 4.186, 9.529], [9.029, 7.041, 8.429], [10.364, 6.546, 5.898], [6.956, 3.012, 5.692], [6.589, 1.735, 8.352], [8.534, 3.008, 5.296], [9.867, 3.431, 6.103], [5.785, 10.389, 13.617], [6.239, 5.154, 11.491], [7.341, 9.453, 5.43], [6.746, 7.6, 23.779], [9.138, 9.349, 21.771], [3.938, 0.599, 23.726], [6.327, 3.91, 18.549], [6.417, 2.35, 21.968], [10.555, 0.596, 22.257], [6.745, 0.6, 23.779], [3.889, 9.35, 21.769], [1.378, 7.567, 17.99], [7.797, 2.296, 14.537], [10.366, 9.268, 17.961], [3.561, 2.331, 19.606], [1.226, 4.116, 17.956], [7.89, 9.349, 23.356], [2.602, 7.547, 19.66], [9.22, 2.488, 19.655], [5.304, 7.6, 22.252], [6.736, 7.696, 16.528], [3.58, 9.38, 19.615], [2.589, 4.092, 19.672], [6.908, 3.774, 16.585], [6.417, 5.849, 21.967], [3.888, 2.35, 21.77], [1.496, 0.596, 23.782], [3.888, 5.853, 21.77], [8.095, 4.39, 19.267], [9.186, 4.1, 23.731], [9.372, 5.879, 19.66], [2.642, 5.846, 23.357], [6.746, 4.1, 23.78], [1.166, 9.348, 21.969], [7.36, 2.031, 19.17], [7.891, 5.849, 23.357], [2.641, 2.347, 23.357], [2.431, 2.307, 17.778], [7.89, 2.348, 23.357], [1.496, 4.097, 23.785], [3.937, 4.099, 23.725], [7.504, 9.666, 18.697], [5.065, 7.621, 20.106], [9.138, 2.35, 21.772], [6.317, 7.794, 18.43], [2.37, 9.399, 17.959], [3.938, 7.6, 23.728], [10.554, 7.597, 22.257], [5.305, 4.1, 22.253], [2.408, 0.643, 19.727], [2.558, 5.797, 17.858], [10.453, 4.101, 20.118], [3.769, 5.821, 19.539], [1.166, 5.847, 21.97], [6.822, 0.983, 16.547], [4.99, 2.365, 18.121], [10.471, 7.625, 20.117], [1.165, 2.348, 21.972], [6.131, 0.618, 18.435], [5.079, 4.067, 20.149], [5.468, 5.793, 18.221], [1.498, 7.597, 23.782], [2.643, 9.346, 23.356], [10.554, 4.097, 22.258], [1.253, 0.608, 15.883], [9.187, 7.6, 23.732], [9.187, 0.598, 23.73], [8.024, 7.338, 19.378], [9.236, 9.204, 19.582], [5.305, 0.601, 22.254], [1.165, 0.596, 17.91], [6.416, 9.35, 21.966], [10.034, 0.577, 20.038], [9.138, 5.851, 21.772], [10.498, 5.892, 18.024], [4.664, 9.613, 13.323], [9.89, 3.624, 14.239], [4.885, 8.587, 12.396], [2.905, 2.504, 15.162], [3.965, 7.057, 15.48], [6.114, 2.184, 12.779], [3.758, 1.847, 12.83], [7.216, 7.444, 13.876], [4.979, 0.605, 20.136], [9.374, 1.879, 12.386], [5.807, 5.821, 15.125], [1.493, 3.883, 13.36], [9.452, 8.511, 14.59], [1.07, 3.845, 16.033], [3.009, 5.298, 11.775], [7.328, 9.427, 15.191], [1.235, 9.41, 14.336], [3.442, 9.753, 13.88], [2.676, 7.017, 15.188], [1.317, 0.902, 12.118]]}, "run_times": ["melt and quench of 2 cells with the learned potential PET-MAD, 64 runs (164 atoms): 2,073 to 5,187 s each on 4 vCPUs (AMD EPYC, Intel Xeon).", "r²SCAN relaxation, 127 runs (164 atoms): 141 to 1,256 s each on 16 vCPUs (AMD EPYC, Intel Xeon).", "HSE06 single point, 4 runs (164 atoms): 614 to 1,033 s each on 16 vCPUs (Intel Xeon)."]}